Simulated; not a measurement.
{"material": "amorphous ZrSiO₄", "nominal_atomic_percent": {"O": 66.67, "Si": 16.67, "Zr": 16.67}, "how_its_cells_were_made": "The learned potential PET-MAD-S 1.6 cooled 6 melts of about 102 atoms (starting temperature 4000 to 4100 K) at 88 to 91 K/ps, with its pressure corrected to DFT's, to 45% of their starting temperature, and then to 300 K in a few ps. VASP, in r²SCAN+rVV10 without spin, then relaxed each glass's atoms and volume at 0 K. Springs kept the hot anions from pairing. So fast a quench leaves more disorder than a real glass has, and the composition may really crystallise or unmix.", "cell": "Number 4 of 6. One cell's values scatter about the glass's.", "atoms_in_the_cell": {"O": 68, "Si": 17, "Zr": 17}, "structure": {"method": "A learned potential's quench, last relaxed in r²SCAN+rVV10 by our DFT code.", "cubic_cell_side_angstrom": 11.047, "positions_angstrom": {"O": [[7.54, 6.14, 6.39], [4.01, 8.13, 10.31], [9.66, 2.81, 8.81], [6.35, 5.38, 4.07], [7.57, 8.92, 6.31], [1.02, 2.62, 10.41], [1.0, 4.44, 8.34], [5.04, 8.87, 4.61], [8.27, 0.82, 10.47], [9.39, 2.87, 6.24], [3.68, 8.16, 7.69], [0.2, 5.54, 10.63], [2.49, 1.88, 4.87], [0.7, 6.14, 2.99], [9.96, 9.94, 7.27], [9.49, 3.72, 0.42], [2.19, 4.79, 1.26], [2.04, 10.24, 10.83], [6.14, 7.61, 8.26], [10.42, 8.03, 5.6], [9.67, 5.24, 7.66], [4.56, 0.09, 1.64], [6.39, 3.83, 10.48], [2.05, 4.1, 3.72], [7.74, 8.34, 1.04], [3.15, 10.72, 4.16], [8.97, 7.75, 8.21], [3.21, 3.28, 8.81], [9.33, 9.03, 3.32], [6.15, 6.44, 10.4], [9.43, 5.79, 4.28], [4.74, 2.74, 1.86], [3.34, 6.35, 3.14], [1.73, 1.78, 7.53], [7.77, 3.08, 2.25], [7.68, 10.17, 8.58], [9.88, 1.57, 1.56], [2.46, 1.47, 2.14], [7.25, 7.71, 3.59], [5.23, 2.52, 6.8], [7.49, 3.96, 7.82], [8.99, 1.25, 4.16], [10.68, 10.11, 1.22], [2.57, 4.04, 6.31], [5.56, 1.13, 4.41], [5.71, 5.28, 1.71], [5.13, 8.48, 2.09], [5.03, 6.67, 5.76], [4.83, 10.91, 6.56], [0.4, 8.47, 10.16], [5.35, 5.05, 7.98], [2.22, 6.45, 9.28], [10.34, 3.84, 2.89], [8.93, 5.98, 10.04], [3.65, 1.67, 10.77], [0.62, 0.38, 3.68], [4.51, 3.79, 4.62], [0.05, 0.17, 9.89], [7.21, 3.23, 4.92], [7.38, 1.04, 6.28], [6.11, 10.23, 10.58], [4.13, 5.02, 10.47], [2.67, 10.58, 8.34], [1.26, 9.98, 6.07], [6.12, 1.27, 9.02], [9.53, 5.99, 1.64], [7.21, 10.3, 2.77], [0.82, 8.02, 7.73]], "Si": [[2.96, 3.47, 4.85], [2.02, 3.4, 7.66], [10.29, 5.47, 3.01], [5.77, 1.16, 6.04], [7.05, 0.12, 9.69], [0.4, 9.92, 10.91], [8.53, 9.23, 7.62], [9.32, 3.02, 1.96], [3.9, 1.5, 1.32], [9.75, 5.34, 0.19], [5.62, 5.06, 0.14], [7.88, 8.82, 2.56], [8.29, 2.06, 5.35], [0.1, 9.0, 6.62], [2.15, 0.81, 3.57], [9.11, 3.69, 7.6], [2.12, 5.4, 2.74]], "Zr": [[5.86, 8.46, 0.28], [9.93, 10.98, 2.93], [6.05, 4.7, 5.99], [7.59, 6.14, 8.46], [5.15, 6.99, 3.63], [2.35, 8.72, 9.27], [6.06, 3.62, 3.06], [9.97, 1.8, 10.43], [8.61, 7.36, 5.09], [2.7, 0.18, 6.39], [2.05, 4.51, 10.39], [5.36, 8.52, 6.57], [10.98, 6.42, 8.73], [5.38, 3.06, 8.89], [5.24, 10.44, 3.33], [4.38, 6.6, 8.95], [2.09, 1.03, 9.69]]}}, "density": {"method": "The volume that VASP's r²SCAN+rVV10 gave after the learned potential's quench.", "known_error": "It was 4% from the measured density (root mean square) in 45 oxide glasses and dense films.", "g_per_cm3": 3.84}, "thermal_conductivity": {"method": "Calculated by the harmonic theory of Allen and Feldman, in r²SCAN+rVV10 without spin, by our plane-wave PAW DFT code. That relaxed the cell's atoms again at its volume, to 0.003 eV/Å, and found its force constants by perturbation theory, at 500 eV and Γ. They were interpolated to 4×4×4 wavevectors, with the long-ranged forces of the Born charges. A mode's diffusivity sums its couplings to the others by the heat flux, and we gave that sum's delta function a Gaussian's standard deviation of 1.3 meV, which is four spacings of the lower half of the modes. The modes have Bose–Einstein statistics, and the structure is frozen at every temperature. Anharmonicity, the long free paths of sound waves, any electrons' heat and a film's interfaces are left out.", "known_error": "It usually reads low, and it failed its check on films. For about 55 bulk oxide glasses at room temperature, it gave a median 0.8 of the measured value, and 0.65 to 1.1 for eight in ten. About a quarter of those were measured as diffusivities, which we multiplied by our own heat capacities. For 19 oxide and nitride films the median was 0.8 too, but that range was 0.5 to 1.6, and it predicted the changes between one laboratory's films no better than assuming none. In–Zn and In–Ga–Zn oxides read 0.45 to 0.75, and no oxide of Hf or Zr could be checked. Other temperatures are nearly unchecked, and the cold values can be much lower still, as Si₃N₄'s was at 100 K.", "cautions": ["Some of these results are doubtful; see the notes after them."], "at_300_k_w_per_m_k": 0.801, "along_x_y_and_z_at_300_k_w_per_m_k": [0.76, 0.727, 0.917], "by_temperature_w_per_m_k": {"100 K": 0.421, "150 K": 0.573, "200 K": 0.676, "250 K": 0.748, "300 K": 0.801, "400 K": 0.872, "500 K": 0.915, "600 K": 0.942}, "notes_on_the_results": {"cautions": ["In this cell, some interpolated modes away from Γ are imaginary, and are left out."]}}, "dielectric_response": {"method": "Perturbation theory in r²SCAN+rVV10 by our DFT code, on a shifted 2×2×2 mesh, with the ions' part from the harmonic modes at Γ. One soft mode can dominate that part in a cell.", "known_error": "These weren't themselves checked against measurements. In 356 oxide cells both constants were a median 2% above those of a method in VASP, whose static constant erred by about 25% against measured oxides. That one was 1.6 to 1.8 times too high for five of nine films with much La or Zr, and only 0.4 to 0.6 of the four highest measured constants, those of Nb₂O₅, SrTa₂O₆, LaLuO₃ and a bismuth borate.", "electronic_dielectric_constant": 3.33, "static_dielectric_constant": 12.1, "mean_born_charges_e": {"O": -2.09, "Si": 3.53, "Zr": 4.83}}, "run_times": ["r²SCAN+rVV10 relaxation, perturbation theory with a field and Allen–Feldman sums in our DFT code (102 atoms): 595 s on 16 vCPUs (AMD EPYC)."]}